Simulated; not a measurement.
{"formula": "SrPtBr6", "space_group": "C2/c", "property": "refractive index and optical absorption", "method": {"name": "r²SCAN+rVV10 by independent particles, moved to HSE06's gap, without excitons, local fields, phonons or spin–orbit coupling", "program": "dft", "known_error": "In our tests on 54 crystals with direct gaps over 1.2 eV, it missed the refractive index measured below the gap by 3% on average, while Abbe numbers were about a quarter too high, and absorption near the edge was often only half the measured."}, "notes": ["If p, d or f levels of Pt form a band edge, spin–orbit coupling mixes them, which can brighten a weak or forbidden transition, though not one that parity forbids, and can shrink the spread between polarisations.", "The onsets share the error of HSE06's gap. In our tests on nine compounds of Pd, Pt or Ir without moments, none an oxide, fluoride or chloride, HSE06 missed the measured gap by 0.3 eV on average, either way.", "Coordinates of k are in the reciprocal axes of the conventional cell.", "The remaining notes are on the crystal's structure and ground state.", "In our tests on compounds of Rh, Ir, Pd, Pt or Au with oxygen or a halogen, the gap in r²SCAN+rVV10 was typically 30 to 50% narrower than HSE06's, which may itself be too wide."], "caution": "Some of these results are doubtful; see the notes after them.", "structure": {"cell": {"a": 9.888, "b": 8.863, "c": 10.704, "beta": 87.5}, "sites": [["Sr", "4e", 0, 0.0352, 0.25], ["Pt", "4c", 0.25, 0.25, 0], ["Br", "8f", 0.0168, 0.3182, 0.0751], ["Br", "8f", 0.1867, 0.2772, 0.7792], ["Br", "8f", 0.1855, 0.0203, 0.4985]], "relaxed_in": "r²SCAN+rVV10", "starting_structure": "a calculated one from the Alexandria database"}, "values": {"refractive_index_at_long_wavelengths": 2.29, "electronic_permittivity": 5.25, "refractive_index_at_589_nm": 2.56, "refractive_index_at_589_nm_by_polarisation": {"at 3° from c": 2.44, "nearly perpendicular to the bc plane": 2.57, "along b": 2.68}, "birefringence_at_long_wavelengths": 0.1, "birefringence_at_589_nm": 0.247, "abbe_number": null, "onset_of_direct_absorption_at_1_per_μm_eV": 2.49, "onset_above_band_gap_eV": 0.13, "onset_of_direct_absorption_at_10_per_μm_eV": 2.75, "direct_absorption_at_589_nm_per_μm": 0, "efficiency_of_an_ideal_solar_cell_0.5_μm_thick_by_direct_absorption_percent": 12.1}, "ground_state": {"method": "r²SCAN+rVV10", "program": "dft", "energy_above_hull_meV_per_atom": 0, "magnetic_order": "none"}, "notes_on_the_results": {"notes": ["Every transition is moved up by 0.80 eV, which makes the least direct gap 2.45 eV, as in HSE06. The band gap in HSE06 is 2.36 eV, and without phonons nothing is absorbed between the two.", "The transition across r²SCAN+rVV10's least direct gap, at the zone-boundary point k = (1, 0, 0), is forbidden or nearly so: its Kane energy 2|p|²/m is under 0.01 eV. The first transition at that point whose mean Kane energy is 1 eV or more lies 1.50 eV higher.", "Some polarisation reaches 1 per μm at 2.47 eV, and at 2.67 eV all of them do, a spread of 0.20 eV. The first polarisation lies at 15° from a and the last at 19° from c, 89° apart.", "Up to 9 eV, the mean ε₂, smoothed by 0.1 eV, has peaks of 6.7 at 3.3 eV, 5.2 at 5.6 eV and 4.4 at 8.2 eV.", "The mean index rises by 0.5257 from 656 to 486 nm, for an Abbe number of 3.0, which doesn't count, since the crystal absorbs at or near those wavelengths.", "Sunlight (AM1.5G) offers 8.1 mA/cm² above the band gap of 2.36 eV, of which a film 500 nm thick on a mirror, with no reflection at its front, absorbs 6.4 by direct transitions. With only the radiative loss of a perfect absorber with that gap, a film's efficiency would be 12.1%.", "Spin–orbit coupling, which is left out, narrows the least direct gap by 0.07 eV, and may move the onsets by as much.", "The remaining notes are on the crystal's structure and ground state.", "The crystal's relaxation moved far from the starting structure."]}, "run_times": {"this_property": ["HSE06 single point with band energies (16 atoms, 30 k-points, bands at 7 k-points): 30 s on 32 vCPUs (Intel Xeon).", "r²SCAN+rVV10 single point with independent-particle optics (16 atoms, 48 k-points, 24-point k-mesh for the optics, 173 bands, k·p interpolation between the k-points): 52 s on 16 vCPUs (Intel Xeon).", "r²SCAN+rVV10 single point with independent-particle optics (16 atoms, 48 k-points, 1 k-point for the optics, 50 empty bands): 17 s on 16 vCPUs (Intel Xeon).", "Together these used 34 vCPU-minutes."]}}